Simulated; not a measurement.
{"formula": "TiCu4Sn", "space_group": "F-43m", "property": "magnetic moments under pressure", "method": {"name": "r²SCAN, from cells of slightly less and more volume with the shape and atoms relaxed, at 0 K", "program": "dft", "known_error": "In our tests of r²SCAN on three strongly magnetic metals, the net moment's fall with pressure was within 12% of the measured one in two of them, but three times too small in YFe₂, and in 29 crystals whose d ln m/d ln V was 1 or more, another meta-GGA found no magnetic order in half, and typically differed by a factor of two in the rest."}, "notes": ["The values leave out spin–orbit coupling.", "The remaining notes are on the crystal's structure and ground state.", "r²SCAN can give a metal moments that are too large, or that the real one lacks, and can choose the wrong order."], "caution": "Some of these results are doubtful; see the notes after them.", "structure": {"cell": {"a": 6.956}, "sites": [["Ti", "4a", 0, 0, 0], ["Cu", "16e", 0.6254, 0.6254, 0.6254], ["Sn", "4c", 0.25, 0.25, 0.25]], "relaxed_in": "r²SCAN", "starting_structure": "a calculated one from the Alexandria database"}, "values": {"log_moment_slope_with_log_volume": 0.22, "hydrostatic_bulk_modulus_GPa": 131}, "ground_state": {"method": "r²SCAN", "program": "dft", "energy_above_hull_meV_per_atom": 89, "magnetic_order": "ferromagnetic"}, "notes_on_the_results": {"notes": ["With 2% less and more volume (steps of 0.02 in ln V), and the shape and atoms relaxed, in the same magnetic order, the pressure changes by +2.76 and −2.49 GPa, which is a bulk modulus of 131 GPa.", "The integral of the spin density's size, which is 0.33 μB per atom, changes by −0.46% when squeezed and by +0.44% when stretched, so d ln m/d ln V is 0.22. The net moment changes by −0.006 and +0.005 μB per formula unit.", "Its elastic constants didn't settle whether the structure is mechanically stable, and these results are for it with its symmetry kept."]}, "run_times": {"this_property": ["r²SCAN relaxation in a fixed cell, 3 runs (6 atoms, 1,024 k-points, spin-polarised): from 9 s (1 step) to 21 s (3 steps) on 16 vCPUs (Intel Xeon), summing to 40 s."]}}